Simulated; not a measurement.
{"material": "monolayer GeSe on Ni(111)", "family": "contacts to monolayer semiconductors", "design": {"channel": "GeSe", "contact": "Ni", "face": null}, "system": "monolayer GeSe on Ni(111)", "channel": "GeSe", "contact": "Ni", "contact_structure": "fcc", "contact_face": "(111)", "method": "One unstrained sheet on a slab of the contact, relaxed in r²SCAN+rVV10 by our DFT code, with 0.1 eV of Gaussian smearing, from a structure that the learned potential PET-MAD had chosen and relaxed. The free sheet's HSE06 band edges, with spin–orbit shifts from r²SCAN in VASP, are placed by the electrostatic potential at the sheet's innermost atoms. The values are the cells' weighted mean.", "check_against_measurements": {"summary": "Against published spectra of 18 monolayers on clean conductors (such as those of Bruix et al.), hole barriers were 0.20 eV off (root mean square, and 0.64 at worst), and the change from one channel to another 0.13 eV off, while three monolayer transistors' electron barriers (Xing et al. and Liu et al.) were 0.16 to 0.63 eV under the calculated ones. The change from one contact to another is much less sure: in those spectra it was 0.23 eV off, no better than predicting no change (0.20), and in devices, mostly of thicker flakes that were calculated as one sheet, it was 0.34 eV off against 0.42, a gain that rests on one laboratory's series, with only 5 of 14 large calculated changes measured at half their size or more. One more measured contact gave no result, as its relaxation didn't settle. A later comparison, with one spectrum each of MoSSe, WSSe, PtTe₂, phosphorene, arsenene and PbI₂ (such as that of Sakano et al.), was worse: their hole barriers were 0.38 eV off (0.73 for phosphorene), and a change of channel 0.41 eV, against 0.73 for predicting none. Beyond those, only the dichalcogenides of Mo and W, PtSe₂, InSe and GaSe were compared. The other properties, the metallic compounds and most of the other contacts weren't.", "properties": {"electron barrier": {"bar": "missed, with an error of 0.23 eV in a change of contact in spectra, against 0.20 for predicting no change, though it met the bar in devices and, over all the spectra, for a change of channel", "least_change_taken_as_resolved": "0.45 eV"}, "hole barrier": {"bar": "missed, with an error of 0.23 eV in a change of contact in spectra, against 0.20 for predicting no change, though it met the bar in devices and, over all the spectra, for a change of channel", "least_change_taken_as_resolved": "0.45 eV"}}, "failed": {"a barrier's change between two contacts, against spectra": "an error in a change of 0.23 eV, against a bar of 0.40 and 0.20 for predicting no change, though it beat that against devices"}}, "limits": "This is an ideal, clean and static contact to an undoped sheet, unlike a metal that is evaporated straight onto one. The free sheet's edges are moved rigidly, which leaves out the contact's screening of the gap and the mixing of their states. Barriers read from transistors can be far lower. Only pure Fe, Co and Ni have spin, and no charge density wave is looked for, though a contact's free top layer can relax into one. The sheet can shift one thin slab's work function by up to about 0.3 eV.", "caution": "Some of these results are doubtful; see the notes after them.", "definitions": "The electron barrier is the sheet's conduction edge less the Fermi level, and the hole barrier the Fermi level less its valence edge. The spacing is between the two facing planes of atoms. The work of separation parts the two without letting either relax.", "free_sheet": {"structure": "puckered", "lattice_A": [3.768, 4.628], "ionisation_energy_eV": 5.114, "electron_affinity_eV": 3.244}, "values": {"electron_barrier_eV": 0.914, "hole_barrier_eV": 0.956, "work_function_of_slab_underside_eV": 4.974, "vacuum_level_change_on_adding_sheet_eV": -0.526, "rigid_work_of_separation_J_per_m2": 1.966, "spacing_between_outer_planes_A": 2.139}, "cells": [{"contact_thickness": "5 planes", "contact_strains": [0.0326, -0.026], "area_A2": 104.64, "weight": 0.5, "values": {"electron_barrier_eV": 0.921, "hole_barrier_eV": 0.95, "work_function_of_slab_underside_eV": 4.972, "vacuum_level_change_on_adding_sheet_eV": -0.502, "rigid_work_of_separation_J_per_m2": 1.96, "spacing_between_outer_planes_A": 2.145}, "largest_force_eV_per_A": 0.036, "structure_from_learned_potential": {"cell_A": [[3.768, 9.256, 0.0], [-11.305, 0.0, 0.0], [0.0, 0.0, 26.841]], "symbols": ["Ge", "Ge", "Se", "Se", "Ge", "Ge", "Se", "Se", "Ge", "Ge", "Se", "Se", "Ge", "Ge", "Se", "Se", "Ge", "Ge", "Se", "Se", "Ge", "Ge", "Se", "Se", "Ni", "Ni", "Ni", "Ni", "Ni", "Ni", "Ni", "Ni", "Ni", "Ni", "Ni", "Ni", "Ni", "Ni", "Ni", "Ni", "Ni", "Ni", "Ni", "Ni", "Ni", "Ni", "Ni", "Ni", "Ni", "Ni", "Ni", "Ni", "Ni", "Ni", "Ni", "Ni", "Ni", "Ni", "Ni", "Ni", "Ni", "Ni", "Ni", "Ni", "Ni", "Ni", "Ni", "Ni", "Ni", "Ni", "Ni", "Ni", "Ni", "Ni", "Ni", "Ni", "Ni", "Ni", "Ni", "Ni", "Ni", "Ni", "Ni", "Ni", "Ni", "Ni", "Ni", "Ni", "Ni", "Ni", "Ni", "Ni", "Ni", "Ni", "Ni", "Ni", "Ni", "Ni", "Ni", "Ni", "Ni", "Ni", "Ni", "Ni", "Ni", "Ni", "Ni", "Ni", "Ni", "Ni", "Ni", "Ni", "Ni", "Ni", "Ni", "Ni", "Ni", "Ni", "Ni", "Ni", "Ni", "Ni", "Ni", "Ni"], "positions_A": [[-13.944, 5.398, 16.892], [-11.981, 7.781, 19.758], [-13.863, 6.124, 19.484], [-11.968, 8.53, 17.287], [-13.795, 10.223, 17.083], [-11.845, 12.412, 19.65], [-13.854, 10.866, 19.59], [-11.852, 12.678, 17.036], [-10.299, 5.597, 16.875], [-8.123, 7.824, 19.471], [-10.034, 6.181, 19.456], [-8.324, 8.272, 16.909], [-10.09, 10.316, 16.88], [-8.144, 12.373, 19.841], [-9.98, 10.675, 19.585], [-8.212, 13.03, 17.318], [-5.896, 5.988, 16.738], [-4.388, 7.816, 19.684], [-6.225, 6.106, 19.298], [-4.364, 8.545, 17.127], [-6.379, 10.394, 16.772], [-4.434, 12.563, 19.504], [-6.239, 10.791, 19.438], [-4.336, 13.267, 16.872], [0.053, 0.036, 14.959], [0.977, 2.362, 14.881], [-1.466, 1.897, 14.943], [-3.904, 1.422, 14.91], [-6.344, 0.978, 14.845], [-8.794, 0.473, 14.947], [1.913, 4.639, 14.922], [-0.547, 4.179, 14.959], [-2.982, 3.734, 14.948], [-5.415, 3.264, 14.945], [-7.883, 2.751, 14.961], [2.854, 6.961, 14.967], [0.403, 6.528, 14.9], [-2.013, 6.093, 14.873], [-4.453, 5.594, 14.944], [-6.961, 5.081, 14.951], [1.358, 8.826, 14.911], [-1.082, 8.36, 14.984], [-3.544, 7.895, 14.988], [-5.998, 7.422, 14.917], [-7.348, 7.867, 12.937], [-10.174, 0.926, 12.937], [-1.319, 0.463, 12.937], [-3.768, 0.0, 12.937], [-2.449, 8.793, 12.937], [-4.899, 8.33, 12.937], [-9.232, 3.24, 12.937], [-0.377, 2.777, 12.937], [-2.826, 2.314, 12.937], [-5.276, 1.851, 12.937], [-7.725, 1.388, 12.937], [-8.29, 5.553, 12.937], [0.565, 5.091, 12.937], [-1.884, 4.628, 12.937], [-4.334, 4.165, 12.937], [-6.783, 3.702, 12.937], [1.507, 7.405, 12.937], [-0.942, 6.942, 12.937], [-3.392, 6.479, 12.937], [-5.841, 6.016, 12.937], [-7.16, 6.479, 10.944], [-6.218, 8.793, 10.944], [2.638, 8.33, 10.944], [0.188, 7.867, 10.944], [-2.261, 7.405, 10.944], [-4.71, 6.942, 10.944], [-9.044, 1.851, 10.944], [-0.188, 1.388, 10.944], [-2.638, 0.926, 10.944], [-5.087, 0.463, 10.944], [-7.537, 0.0, 10.944], [-8.102, 4.165, 10.944], [0.754, 3.702, 10.944], [-1.696, 3.24, 10.944], [-4.145, 2.777, 10.944], [-6.594, 2.314, 10.944], [1.696, 6.016, 10.944], [-0.754, 5.553, 10.944], [-3.203, 5.091, 10.944], [-5.652, 4.628, 10.944], [-6.971, 5.091, 8.964], [-6.029, 7.405, 8.964], [2.826, 6.942, 8.964], [0.377, 6.479, 8.964], [-2.073, 6.016, 8.964], [-4.522, 5.553, 8.964], [-8.856, 0.463, 8.964], [0.0, 0.0, 8.964], [1.319, 8.793, 8.964], [-1.13, 8.33, 8.964], [-3.58, 7.867, 8.964], [-7.913, 2.777, 8.964], [0.942, 2.314, 8.964], [-1.507, 1.851, 8.964], [-3.957, 1.388, 8.964], [-6.406, 0.926, 8.964], [1.884, 4.628, 8.964], [-0.565, 4.165, 8.964], [-3.015, 3.702, 8.964], [-5.464, 3.24, 8.964], [-6.783, 3.702, 7.0], [-5.841, 6.016, 7.0], [-8.29, 5.553, 7.0], [0.565, 5.091, 7.0], [-1.884, 4.628, 7.0], [-4.334, 4.165, 7.0], [-4.899, 8.33, 7.0], [-7.348, 7.867, 7.0], [1.507, 7.405, 7.0], [-0.942, 6.942, 7.0], [-3.392, 6.479, 7.0], [-7.725, 1.388, 7.0], [-10.174, 0.926, 7.0], [-1.319, 0.463, 7.0], [-3.768, 0.0, 7.0], [-2.449, 8.793, 7.0], [-9.232, 3.24, 7.0], [-0.377, 2.777, 7.0], [-2.826, 2.314, 7.0], [-5.276, 1.851, 7.0]]}, "structure_after_dft": {"cell_A": [[3.768, 9.256, 0.0], [-11.305, 0.0, 0.0], [0.0, 0.0, 26.841]], "symbols": ["Ge", "Ge", "Se", "Se", "Ge", "Ge", "Se", "Se", "Ge", "Ge", "Se", "Se", "Ge", "Ge", "Se", "Se", "Ge", "Ge", "Se", "Se", "Ge", "Ge", "Se", "Se", "Ni", "Ni", "Ni", "Ni", "Ni", "Ni", "Ni", "Ni", "Ni", "Ni", "Ni", "Ni", "Ni", "Ni", "Ni", "Ni", "Ni", "Ni", "Ni", "Ni", "Ni", "Ni", "Ni", "Ni", "Ni", "Ni", "Ni", "Ni", "Ni", "Ni", "Ni", "Ni", "Ni", "Ni", "Ni", "Ni", "Ni", "Ni", "Ni", "Ni", "Ni", "Ni", "Ni", "Ni", "Ni", "Ni", "Ni", "Ni", "Ni", "Ni", "Ni", "Ni", "Ni", "Ni", "Ni", "Ni", "Ni", "Ni", "Ni", "Ni", "Ni", "Ni", "Ni", "Ni", "Ni", "Ni", "Ni", "Ni", "Ni", "Ni", "Ni", "Ni", "Ni", "Ni", "Ni", "Ni", "Ni", "Ni", "Ni", "Ni", "Ni", "Ni", "Ni", "Ni", "Ni", "Ni", "Ni", "Ni", "Ni", "Ni", "Ni", "Ni", "Ni", "Ni", "Ni", "Ni", "Ni", "Ni", "Ni", "Ni"], "positions_A": [[-13.759, 5.49, 17.045], [-11.984, 8.015, 19.835], [-13.897, 6.358, 19.538], [-12.02, 8.75, 17.356], [-13.849, 10.481, 17.133], [-11.859, 12.61, 19.904], [-13.879, 11.066, 19.681], [-11.863, 13.057, 17.24], [-10.279, 5.665, 16.964], [-8.187, 8.077, 19.566], [-10.053, 6.404, 19.578], [-8.401, 8.39, 16.884], [-10.138, 10.46, 16.935], [-8.18, 12.592, 20.096], [-10.037, 10.913, 19.904], [-8.144, 13.079, 17.464], [-5.889, 5.968, 16.808], [-4.462, 8.045, 19.724], [-6.312, 6.38, 19.39], [-4.376, 8.742, 17.139], [-6.481, 10.438, 16.878], [-4.491, 12.716, 19.833], [-6.237, 11.033, 19.984], [-4.361, 13.373, 16.937], [0.066, 0.038, 14.924], [0.976, 2.338, 14.865], [-1.473, 1.884, 14.889], [-3.894, 1.41, 14.872], [-6.34, 0.975, 14.832], [-8.804, 0.469, 14.937], [1.899, 4.623, 14.908], [-0.552, 4.155, 14.974], [-2.993, 3.725, 14.93], [-5.392, 3.254, 14.969], [-7.885, 2.764, 14.967], [2.852, 6.953, 14.932], [0.395, 6.495, 14.89], [-2.031, 6.066, 14.894], [-4.461, 5.595, 14.875], [-6.951, 5.089, 14.951], [1.363, 8.808, 14.911], [-1.076, 8.363, 14.99], [-3.531, 7.907, 14.977], [-5.993, 7.412, 14.911], [-7.348, 7.867, 12.923], [-10.174, 0.926, 12.923], [-1.319, 0.463, 12.923], [-3.768, 0.0, 12.923], [-2.449, 8.793, 12.923], [-4.899, 8.33, 12.923], [-9.232, 3.24, 12.923], [-0.377, 2.777, 12.923], [-2.826, 2.314, 12.923], [-5.276, 1.851, 12.923], [-7.725, 1.388, 12.923], [-8.29, 5.553, 12.923], [0.565, 5.091, 12.923], [-1.884, 4.628, 12.923], [-4.334, 4.165, 12.923], [-6.783, 3.702, 12.923], [1.507, 7.405, 12.923], [-0.942, 6.942, 12.923], [-3.392, 6.479, 12.923], [-5.841, 6.016, 12.923], [-7.16, 6.479, 10.923], [-6.218, 8.793, 10.923], [2.638, 8.33, 10.923], [0.188, 7.867, 10.923], [-2.261, 7.405, 10.923], [-4.71, 6.942, 10.923], [-9.044, 1.851, 10.923], [-0.188, 1.388, 10.923], [-2.638, 0.926, 10.923], [-5.087, 0.463, 10.923], [-7.537, 0.0, 10.923], [-8.102, 4.165, 10.923], [0.754, 3.702, 10.923], [-1.696, 3.24, 10.923], [-4.145, 2.777, 10.923], [-6.594, 2.314, 10.923], [1.696, 6.016, 10.923], [-0.754, 5.553, 10.923], [-3.203, 5.091, 10.923], [-5.652, 4.628, 10.923], [-6.971, 5.091, 8.926], [-6.029, 7.405, 8.926], [2.826, 6.942, 8.926], [0.377, 6.479, 8.926], [-2.073, 6.016, 8.926], [-4.522, 5.553, 8.926], [-8.856, 0.463, 8.926], [0.0, 0.0, 8.926], [1.319, 8.793, 8.926], [-1.13, 8.33, 8.926], [-3.58, 7.867, 8.926], [-7.913, 2.777, 8.926], [0.942, 2.314, 8.926], [-1.507, 1.851, 8.926], [-3.957, 1.388, 8.926], [-6.406, 0.926, 8.926], [1.884, 4.628, 8.926], [-0.565, 4.165, 8.926], [-3.015, 3.702, 8.926], [-5.464, 3.24, 8.926], [-6.783, 3.702, 6.948], [-5.841, 6.016, 6.948], [-8.29, 5.553, 6.948], [0.565, 5.091, 6.948], [-1.884, 4.628, 6.948], [-4.334, 4.165, 6.948], [-4.899, 8.33, 6.948], [-7.348, 7.867, 6.948], [1.507, 7.405, 6.948], [-0.942, 6.942, 6.948], [-3.392, 6.479, 6.948], [-7.725, 1.388, 6.948], [-10.174, 0.926, 6.948], [-1.319, 0.463, 6.948], [-3.768, 0.0, 6.948], [-2.449, 8.793, 6.948], [-9.232, 3.24, 6.948], [-0.377, 2.777, 6.948], [-2.826, 2.314, 6.948], [-5.276, 1.851, 6.948]]}}, {"contact_thickness": "6 planes", "contact_strains": [0.0326, -0.026], "area_A2": 104.64, "weight": 0.5, "values": {"electron_barrier_eV": 0.908, "hole_barrier_eV": 0.962, "work_function_of_slab_underside_eV": 4.977, "vacuum_level_change_on_adding_sheet_eV": -0.551, "rigid_work_of_separation_J_per_m2": 1.972, "spacing_between_outer_planes_A": 2.132}, "largest_force_eV_per_A": 0.086, "structure_from_learned_potential": {"cell_A": [[3.768, 9.256, 0.0], [-11.305, 0.0, 0.0], [0.0, 0.0, 28.827]], "symbols": ["Ge", "Ge", "Se", "Se", "Ge", "Ge", "Se", "Se", "Ge", "Ge", "Se", "Se", "Ge", "Ge", "Se", "Se", "Ge", "Ge", "Se", "Se", "Ge", "Ge", "Se", "Se", "Ni", "Ni", "Ni", "Ni", "Ni", "Ni", "Ni", "Ni", "Ni", "Ni", "Ni", "Ni", "Ni", "Ni", "Ni", "Ni", "Ni", "Ni", "Ni", "Ni", "Ni", "Ni", "Ni", "Ni", "Ni", "Ni", "Ni", "Ni", "Ni", "Ni", "Ni", "Ni", "Ni", "Ni", "Ni", "Ni", "Ni", "Ni", "Ni", "Ni", "Ni", "Ni", "Ni", "Ni", "Ni", "Ni", "Ni", "Ni", "Ni", "Ni", "Ni", "Ni", "Ni", "Ni", "Ni", "Ni", "Ni", "Ni", "Ni", "Ni", "Ni", "Ni", "Ni", "Ni", "Ni", "Ni", "Ni", "Ni", "Ni", "Ni", "Ni", "Ni", "Ni", "Ni", "Ni", "Ni", "Ni", "Ni", "Ni", "Ni", "Ni", "Ni", "Ni", "Ni", "Ni", "Ni", "Ni", "Ni", "Ni", "Ni", "Ni", "Ni", "Ni", "Ni", "Ni", "Ni", "Ni", "Ni", "Ni", "Ni", "Ni", "Ni", "Ni", "Ni", "Ni", "Ni", "Ni", "Ni", "Ni", "Ni", "Ni", "Ni", "Ni", "Ni", "Ni", "Ni", "Ni", "Ni", "Ni", "Ni"], "positions_A": [[-12.296, 6.928, 18.728], [-10.792, 8.756, 21.677], [-12.613, 7.028, 21.292], [-10.767, 9.477, 19.114], [-12.785, 11.323, 18.762], [-10.813, 13.494, 21.48], [-12.63, 11.734, 21.422], [-10.738, 14.191, 18.856], [-9.055, 6.339, 18.886], [-7.062, 8.708, 21.76], [-8.958, 7.07, 21.491], [-7.044, 9.427, 19.276], [-8.865, 11.121, 19.071], [-6.928, 13.338, 21.617], [-8.932, 11.785, 21.565], [-6.939, 13.584, 19.005], [-5.389, 6.528, 18.874], [-3.208, 8.741, 21.477], [-5.12, 7.098, 21.467], [-3.406, 9.188, 18.913], [-5.171, 11.223, 18.868], [-3.236, 13.308, 21.826], [-5.064, 11.6, 21.561], [-3.315, 13.974, 19.311], [0.049, 0.03, 16.971], [0.994, 2.35, 16.905], [-1.446, 1.906, 16.838], [-3.895, 1.398, 16.939], [-6.356, 0.96, 16.951], [-8.818, 0.497, 16.896], [1.92, 4.662, 16.937], [-0.52, 4.192, 16.93], [-2.986, 3.676, 16.946], [-5.43, 3.287, 16.87], [-7.871, 2.823, 16.934], [2.887, 7.017, 16.862], [0.446, 6.52, 16.935], [-2.063, 6.01, 16.948], [-4.495, 5.566, 16.912], [-6.952, 5.105, 16.95], [1.356, 8.819, 16.977], [-1.099, 8.35, 16.902], [-3.553, 7.89, 16.96], [-6.001, 7.453, 16.892], [-7.348, 7.867, 14.928], [-10.174, 0.926, 14.928], [-1.319, 0.463, 14.928], [-3.768, 0.0, 14.928], [-2.449, 8.793, 14.928], [-4.899, 8.33, 14.928], [-9.232, 3.24, 14.928], [-0.377, 2.777, 14.928], [-2.826, 2.314, 14.928], [-5.276, 1.851, 14.928], [-7.725, 1.388, 14.928], [-8.29, 5.553, 14.928], [0.565, 5.091, 14.928], [-1.884, 4.628, 14.928], [-4.334, 4.165, 14.928], [-6.783, 3.702, 14.928], [1.507, 7.405, 14.928], [-0.942, 6.942, 14.928], [-3.392, 6.479, 14.928], [-5.841, 6.016, 14.928], [-7.16, 6.479, 12.935], [-6.218, 8.793, 12.935], [2.638, 8.33, 12.935], [0.188, 7.867, 12.935], [-2.261, 7.405, 12.935], [-4.71, 6.942, 12.935], [-9.044, 1.851, 12.935], [-0.188, 1.388, 12.935], [-2.638, 0.926, 12.935], [-5.087, 0.463, 12.935], [-7.537, 0.0, 12.935], [-8.102, 4.165, 12.935], [0.754, 3.702, 12.935], [-1.696, 3.24, 12.935], [-4.145, 2.777, 12.935], [-6.594, 2.314, 12.935], [1.696, 6.016, 12.935], [-0.754, 5.553, 12.935], [-3.203, 5.091, 12.935], [-5.652, 4.628, 12.935], [-6.971, 5.091, 10.944], [-6.029, 7.405, 10.944], [2.826, 6.942, 10.944], [0.377, 6.479, 10.944], [-2.073, 6.016, 10.944], [-4.522, 5.553, 10.944], [-8.856, 0.463, 10.944], [0.0, 0.0, 10.944], [1.319, 8.793, 10.944], [-1.13, 8.33, 10.944], [-3.58, 7.867, 10.944], [-7.913, 2.777, 10.944], [0.942, 2.314, 10.944], [-1.507, 1.851, 10.944], [-3.957, 1.388, 10.944], [-6.406, 0.926, 10.944], [1.884, 4.628, 10.944], [-0.565, 4.165, 10.944], [-3.015, 3.702, 10.944], [-5.464, 3.24, 10.944], [-6.783, 3.702, 8.965], [-5.841, 6.016, 8.965], [-8.29, 5.553, 8.965], [0.565, 5.091, 8.965], [-1.884, 4.628, 8.965], [-4.334, 4.165, 8.965], [-4.899, 8.33, 8.965], [-7.348, 7.867, 8.965], [1.507, 7.405, 8.965], [-0.942, 6.942, 8.965], [-3.392, 6.479, 8.965], [-7.725, 1.388, 8.965], [-10.174, 0.926, 8.965], [-1.319, 0.463, 8.965], [-3.768, 0.0, 8.965], [-2.449, 8.793, 8.965], [-9.232, 3.24, 8.965], [-0.377, 2.777, 8.965], [-2.826, 2.314, 8.965], [-5.276, 1.851, 8.965], [-6.594, 2.314, 7.0], [-5.652, 4.628, 7.0], [-8.102, 4.165, 7.0], [0.754, 3.702, 7.0], [-1.696, 3.24, 7.0], [-4.145, 2.777, 7.0], [-4.71, 6.942, 7.0], [-7.16, 6.479, 7.0], [1.696, 6.016, 7.0], [-0.754, 5.553, 7.0], [-3.203, 5.091, 7.0], [-7.537, 0.0, 7.0], [-6.218, 8.793, 7.0], [2.638, 8.33, 7.0], [0.188, 7.867, 7.0], [-2.261, 7.405, 7.0], [-9.044, 1.851, 7.0], [-0.188, 1.388, 7.0], [-2.638, 0.926, 7.0], [-5.087, 0.463, 7.0]]}, "structure_after_dft": {"cell_A": [[3.768, 9.256, 0.0], [-11.305, 0.0, 0.0], [0.0, 0.0, 28.827]], "symbols": ["Ge", "Ge", "Se", "Se", "Ge", "Ge", "Se", "Se", "Ge", "Ge", "Se", "Se", "Ge", "Ge", "Se", "Se", "Ge", "Ge", "Se", "Se", "Ge", "Ge", "Se", "Se", "Ni", "Ni", "Ni", "Ni", "Ni", "Ni", "Ni", "Ni", "Ni", "Ni", "Ni", "Ni", "Ni", "Ni", "Ni", "Ni", "Ni", "Ni", "Ni", "Ni", "Ni", "Ni", "Ni", "Ni", "Ni", "Ni", "Ni", "Ni", "Ni", "Ni", "Ni", "Ni", "Ni", "Ni", "Ni", "Ni", "Ni", "Ni", "Ni", "Ni", "Ni", "Ni", "Ni", "Ni", "Ni", "Ni", "Ni", "Ni", "Ni", "Ni", "Ni", "Ni", "Ni", "Ni", "Ni", "Ni", "Ni", "Ni", "Ni", "Ni", "Ni", "Ni", "Ni", "Ni", "Ni", "Ni", "Ni", "Ni", "Ni", "Ni", "Ni", "Ni", "Ni", "Ni", "Ni", "Ni", "Ni", "Ni", "Ni", "Ni", "Ni", "Ni", "Ni", "Ni", "Ni", "Ni", "Ni", "Ni", "Ni", "Ni", "Ni", "Ni", "Ni", "Ni", "Ni", "Ni", "Ni", "Ni", "Ni", "Ni", "Ni", "Ni", "Ni", "Ni", "Ni", "Ni", "Ni", "Ni", "Ni", "Ni", "Ni", "Ni", "Ni", "Ni", "Ni", "Ni", "Ni", "Ni", "Ni", "Ni"], "positions_A": [[-12.192, 6.858, 18.784], [-10.812, 8.765, 21.783], [-12.647, 7.077, 21.362], [-10.806, 9.509, 19.2], [-12.81, 11.276, 18.88], [-10.87, 13.487, 21.728], [-12.626, 11.79, 21.79], [-10.752, 14.251, 18.927], [-9.013, 6.284, 18.961], [-7.06, 8.756, 21.837], [-8.956, 7.106, 21.586], [-7.068, 9.492, 19.346], [-8.928, 11.166, 19.147], [-6.918, 13.356, 21.807], [-8.954, 11.821, 21.651], [-6.922, 13.623, 19.13], [-5.414, 6.49, 18.95], [-3.203, 8.781, 21.579], [-5.114, 7.149, 21.531], [-3.39, 9.252, 18.939], [-5.196, 11.242, 18.962], [-3.248, 13.357, 22.02], [-5.086, 11.657, 21.833], [-3.275, 13.913, 19.393], [0.051, 0.019, 16.973], [0.991, 2.325, 16.882], [-1.448, 1.898, 16.857], [-3.906, 1.396, 16.915], [-6.349, 0.95, 16.91], [-8.82, 0.486, 16.89], [1.91, 4.643, 16.922], [-0.502, 4.182, 16.943], [-2.992, 3.682, 16.967], [-5.436, 3.248, 16.892], [-7.886, 2.793, 16.909], [2.877, 6.989, 16.88], [0.457, 6.528, 16.882], [-2.041, 6.022, 16.964], [-4.507, 5.546, 16.905], [-6.961, 5.073, 16.957], [1.362, 8.835, 16.966], [-1.096, 8.336, 16.923], [-3.555, 7.882, 16.948], [-6.007, 7.417, 16.909], [-7.348, 7.867, 14.922], [-10.174, 0.926, 14.922], [-1.319, 0.463, 14.922], [-3.768, 0.0, 14.922], [-2.449, 8.793, 14.922], [-4.899, 8.33, 14.922], [-9.232, 3.24, 14.922], [-0.377, 2.777, 14.922], [-2.826, 2.314, 14.922], [-5.276, 1.851, 14.922], [-7.725, 1.388, 14.922], [-8.29, 5.553, 14.922], [0.565, 5.091, 14.922], [-1.884, 4.628, 14.922], [-4.334, 4.165, 14.922], [-6.783, 3.702, 14.922], [1.507, 7.405, 14.922], [-0.942, 6.942, 14.922], [-3.392, 6.479, 14.922], [-5.841, 6.016, 14.922], [-7.16, 6.479, 12.929], [-6.218, 8.793, 12.929], [2.638, 8.33, 12.929], [0.188, 7.867, 12.929], [-2.261, 7.405, 12.929], [-4.71, 6.942, 12.929], [-9.044, 1.851, 12.929], [-0.188, 1.388, 12.929], [-2.638, 0.926, 12.929], [-5.087, 0.463, 12.929], [-7.537, 0.0, 12.929], [-8.102, 4.165, 12.929], [0.754, 3.702, 12.929], [-1.696, 3.24, 12.929], [-4.145, 2.777, 12.929], [-6.594, 2.314, 12.929], [1.696, 6.016, 12.929], [-0.754, 5.553, 12.929], [-3.203, 5.091, 12.929], [-5.652, 4.628, 12.929], [-6.971, 5.091, 10.927], [-6.029, 7.405, 10.927], [2.826, 6.942, 10.927], [0.377, 6.479, 10.927], [-2.073, 6.016, 10.927], [-4.522, 5.553, 10.927], [-8.856, 0.463, 10.927], [0.0, 0.0, 10.927], [1.319, 8.793, 10.927], [-1.13, 8.33, 10.927], [-3.58, 7.867, 10.927], [-7.913, 2.777, 10.927], [0.942, 2.314, 10.927], [-1.507, 1.851, 10.927], [-3.957, 1.388, 10.927], [-6.406, 0.926, 10.927], [1.884, 4.628, 10.927], [-0.565, 4.165, 10.927], [-3.015, 3.702, 10.927], [-5.464, 3.24, 10.927], [-6.783, 3.702, 8.928], [-5.841, 6.016, 8.928], [-8.29, 5.553, 8.928], [0.565, 5.091, 8.928], [-1.884, 4.628, 8.928], [-4.334, 4.165, 8.928], [-4.899, 8.33, 8.928], [-7.348, 7.867, 8.928], [1.507, 7.405, 8.928], [-0.942, 6.942, 8.928], [-3.392, 6.479, 8.928], [-7.725, 1.388, 8.928], [-10.174, 0.926, 8.928], [-1.319, 0.463, 8.928], [-3.768, 0.0, 8.928], [-2.449, 8.793, 8.928], [-9.232, 3.24, 8.928], [-0.377, 2.777, 8.928], [-2.826, 2.314, 8.928], [-5.276, 1.851, 8.928], [-6.594, 2.314, 6.952], [-5.652, 4.628, 6.952], [-8.102, 4.165, 6.952], [0.754, 3.702, 6.952], [-1.696, 3.24, 6.952], [-4.145, 2.777, 6.952], [-4.71, 6.942, 6.952], [-7.16, 6.479, 6.952], [1.696, 6.016, 6.952], [-0.754, 5.553, 6.952], [-3.203, 5.091, 6.952], [-7.537, 0.0, 6.952], [-6.218, 8.793, 6.952], [2.638, 8.33, 6.952], [0.188, 7.867, 6.952], [-2.261, 7.405, 6.952], [-9.044, 1.851, 6.952], [-0.188, 1.388, 6.952], [-2.638, 0.926, 6.952], [-5.087, 0.463, 6.952]]}}], "notes_on_the_results": {"notes": ["in the first cell, the atoms of the sheet's lowest plane lie from 1.89 to 2.54 Å over the contact's top plane, and the barriers are means over places that differ by up to 0.30 eV", "in the second cell, the atoms of the sheet's lowest plane lie from 1.86 to 2.47 Å over the contact's top plane, and the barriers are means over places that differ by up to 0.27 eV", "a bond in the sheet has changed by over 10%, so the barriers only say where the free sheet's edges would lie"]}, "run_times": ["starting structure from the learned potential PET-MAD, 2 runs (124 to 144 atoms): 87 to 104 s each on 16 vCPUs (Intel Xeon).", "r²SCAN+rVV10 relaxation in our DFT code, 2 runs (124 to 144 atoms): 4,155 to 5,629 s each on 60 vCPUs (AMD EPYC, Intel Xeon).", "r²SCAN+rVV10 single point in our DFT code, 2 runs (124 to 144 atoms): 2,616 to 3,906 s each on 60 vCPUs (AMD EPYC).", "r²SCAN+rVV10 single points on the whole and its two parts in our DFT code, 2 runs (124 to 144 atoms): 2,887 to 5,022 s each on 60 vCPUs (AMD EPYC, Intel Xeon)."]}